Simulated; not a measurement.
{"material": "amorphous AlGaO₃ on monolayer WS₂", "family": "amorphous insulators on monolayer channels", "design": {"channel": "WS2", "host": "Al", "guest": "Ga", "share": 0.5, "nitrogen": 0}, "what": "band alignment of amorphous AlGaO₃ and monolayer WS₂, as the mean of 16 stacks", "method": "A stack is periodic, with one perfect trigonal prismatic sheet of 12 formula units between the two faces of a film of the insulator. The film was melted and quenched alone by the learned potential PET-MAD, with every mass set to 25 u, and four hydrogens on each face, which extra anions balance (two H₂O in an oxide). Restraints kept it within 21 Å, the anions apart, and each hydrogen on an anion near its face. That potential, with D3's dispersion, laid the sheet on the film and set the stack's height. Then r²SCAN+rVV10 relaxed its atoms for up to about eight steps at Γ, and r²SCAN at one other k-point lined up the sheet and the film's middle by the potentials at their atoms. The insulator's edges are medians over 6 cells of the glass alone, which PET-MAD quenched and r²SCAN relaxed. They are from PBE0 with 1/ε∞ of exact exchange, in one snapshot of PET-MAD's zero-point and 300 K vibrations. The sheet is cut from the 2H crystal, as r²SCAN+rVV10 relaxes that. Its edges are the free sheet's in HSE06, each moved as spin–orbit coupling moves r²SCAN's. The code is our DFT code, but for the crystal, the spin–orbit shifts and the glass's ε∞, which are VASP's. The optical permittivity is from r²SCAN in VASP.", "check_against_measurements": {"summary": "This method failed its check, against 20 barriers for holes by photoemission on MoS₂ and WS₂ of one or more layers. A change of insulator was 1.31 eV off (root mean square), where 0.5 was allowed and predicting no change gives 1.28. The values were 1.0 eV off, and the worst, one each of TiO₂ and ZnO, 2.5 eV. Three changes of channel on silica were 0.95 eV off, against 0.57. Six conduction edges by internal photoemission were from 0.4 eV too low to 1.4 eV too high. These figures are from before hydrogen was tethered to the anions in the melt. The channel's gap, which the barrier for electrons subtracts, is unchecked, as are the density, the permittivity and the bonds.", "properties": {}}, "caveats": ["The barriers rest on the dipoles of the film's faces, which the potential and the assumed amount of hydrogen set, and the standard errors leave that out. The potential feels no long-range field, and nothing keeps a film unpolarised. So a stack's barriers are for the film's middle, between faces whose own can differ by 2 eV. An insulator that is grown on a sheet may meet it quite differently, and its screening of the sheet's gap isn't included.", "A stack has a gap if r²SCAN gives it over 0.3 eV at its one k-point. The others are averaged in, and the mean is unsound if they are the majority.", "By our own rule, a cell is partly crystallised if its cations' strongest Bragg peak is over half a perfect crystal's. Glassy ones have 0.15 to 0.4 of it, and some lie between.", "The hybrid's gaps of these glasses can miss those of real films by about 2 eV either way. Silica's is 9.9 eV against a measured 8.9 (Afanas'ev and Stesmans, 2000).", "The quick quench leaves defects in some films, such as molecules of water, or silicon with under four anions."], "against_photoemission": "This very pair wasn't compared. In the check's Al₂O₃ on monolayer WS₂, the barrier for holes is 0.32 eV above one group's measured value. This design may miss by another amount.", "percent_of_stacks_with_a_gap": 100.0, "channel_gap_ev": 2.09, "values": {"electron_barrier_ev": 0.627, "hole_barrier_ev": 3.11, "insulator_gap_ev": 5.827, "density_g_cm3": 3.887, "optical_permittivity": 2.937}, "standard_errors_of_sampling": {"electron_barrier_ev": 0.106, "hole_barrier_ev": 0.112, "insulator_gap_ev": 0.113, "density_g_cm3": 0.084, "optical_permittivity": 0.05}, "standard_deviation_between_stacks_ev": 0.337, "with_the_glass_edges_from": {"r2scan": {"electron_barrier_ev": -0.251, "hole_barrier_ev": 1.398}, "hse06": {"electron_barrier_ev": 0.07, "hole_barrier_ev": 2.21}, "dielectric_dependent_pbe0_at_rest": {"electron_barrier_ev": 0.759, "hole_barrier_ev": 3.209}}, "partly_crystallised_but_counted_with_the_rest": {"stacks": "0 of 16", "cells_of_the_glass": "0 of 6"}, "estimate_for_four_sheets": {"how": "No such stack was calculated. Four free sheets' edges are placed by the potentials at their outermost sheet's atoms, in the monolayer's line-up. They are from a 6×6 k-mesh, which can widen the gap by about 0.1 eV.", "electron_barrier_ev": 0.662, "hole_barrier_ev": 3.491, "channel_gap_ev": 1.674}, "definitions": "The barrier for holes is the channel's valence edge less the insulator's, and that for electrons is the insulator's conduction edge less the channel's. By our own rule, the glass's valence edge passes over one filled level for every 20 anions, which in oxides usually puts it 0.2 to 0.7 eV under the highest, and with nitrogen can put it further. Its conduction edge passes over up to as many empty levels that are spread over fewer than ten atoms.", "run_times": ["r²SCAN and HSE06 on the channel in our DFT code, 2 runs (3 to 12 atoms): 22 to 28 s each on 16 vCPUs (AMD EPYC, Intel Xeon).", "melt, quench and vibrations of the glass with PET-MAD, 6 runs (125 atoms): 2,563 to 3,198 s each on 4 vCPUs (AMD EPYC).", "r²SCAN relaxation of the glass in our DFT code, 6 runs (125 atoms): 83 to 258 s each on 16 vCPUs (AMD EPYC).", "levels of the glass in our DFT code, once with HSE06 and twice with dielectric-dependent PBE0, 6 runs (125 atoms): 264 to 330 s each on 16 vCPUs (AMD EPYC).", "melt and quench of the film with PET-MAD, 16 runs (147 atoms): 2,239 to 4,071 s each on 4 vCPUs (AMD EPYC).", "relaxation of the sheet on the film with PET-MAD and D3, 16 runs (183 atoms): 421 to 1,337 s each on 4 vCPUs (AMD EPYC).", "r²SCAN+rVV10 relaxation of the stack in our DFT code, 16 runs (183 atoms): 69 to 133 s each on 16 vCPUs (AMD EPYC, Intel Xeon)."]}